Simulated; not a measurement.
{"formula": "Mg2Pd2Sn", "space_group": "Immm", "property": "relaxed structure and formation energy", "method": {"name": "r²SCAN", "program": "dft", "known_error": "On alloys and other crystals with few anions or none in our tests, it missed measured formation enthalpies by 0.05 eV per atom and volumes by 1.5% on average. Its competing phases and elements may have used any of our builds. Put on one zero, their energies agreed within 0.13 meV per atom in nine of ten, but about one magnetic run in fifty ended in another state."}, "notes": ["A learned potential took the relaxation's first steps, and DFT finished it. No distortion of lower symmetry was looked for, except any that an order of spins or orbitals brings, so the crystal may be unstable against one.", "The values with spin–orbit coupling rest on a further run, with no atom moved. All the others leave it out.", "The hull is built from a list of measured and predicted phases of these elements, in the same method. Most of those were relaxed by a learned potential and then loosely by DFT, which in a few left the potential's cell as it was.", "In our tests the cohesive energies of 22 transition metals missed by 0.4 eV per atom on average, and a compound carries its elements' errors in proportion.", "The states at the Fermi level are averaged over about 0.1 eV.", "The formation energy is relative to hcp Mg, fcc Pd (ferromagnetic in r²SCAN, unlike the real metal; the moments lower that metal by about 10 meV per Pd atom) and grey Sn.", "r²SCAN puts grey tin, the reference for Sn, about 0.1 eV per atom too far below white tin, the metal (against the real difference in Mehl et al., arXiv:2010.07168). So a metal's formation energy can be about 0.1 eV too high for each Sn atom, as our fit to measured intermetallics also finds, with a wide scatter. That changes its energy above the hull only where elemental Sn is a competing phase."], "values": {"formation_energy_eV_per_atom": -0.529, "energy_above_hull_meV_per_atom": 90, "cohesive_energy_eV_per_atom": 3.51, "band_gap_eV": 0.0, "states_at_fermi_level_per_eV_per_atom": 0.37, "unenhanced_sommerfeld_coefficient_mJ_per_K2_per_mol_of_atoms": 0.87, "density_g_per_cm3": 6.75, "volume_Å3_per_atom": 18.69, "magnetic_order": "none", "formation_energy_with_spin_orbit_eV_per_atom": -0.526, "band_gap_with_spin_orbit_eV": 0.0, "states_at_fermi_level_with_spin_orbit_per_eV_per_atom": 0.37, "dimensions_of_bonding": 3, "is_polar": false, "nearest_neighbours_Å": {"Pd–Sn": 2.64, "Mg–Pd": 2.77}, "neighbours": {"Mg": "6 Pd (2 at 2.77 and 4 at 2.95 Å), 1 Mg at 2.92 Å and 4 Sn (2 at 3.16 and 2 at 3.21 Å)", "Pd": "2 Sn at 2.64 Å, 2 Pd at 2.66 and 2.95 Å and 6 Mg (2 at 2.77 and 4 at 2.95 Å)", "Sn": "4 Pd at 2.64 Å and 8 Mg (4 at 3.16 and 4 at 3.21 Å)"}, "lowest_mixture_of_other_formulas": [{"formula": "Mg2Pd3Sn2", "space_group": "R3m", "share_of_atoms": 0.56, "formation_energy_eV_per_atom": -0.64, "structure_is_from": "OQMD"}, {"formula": "MgPd", "space_group": "Pm-3m", "share_of_atoms": 0.32, "formation_energy_eV_per_atom": -0.717, "structure_is_from": "the Materials Project"}, {"formula": "Mg2Sn", "space_group": "Fm-3m", "share_of_atoms": 0.12, "formation_energy_eV_per_atom": -0.26, "structure_is_from": "the Materials Project"}], "energy_above_that_mixture_meV_per_atom": 90}, "structure": {"cell": {"a": 4.381, "b": 5.612, "c": 7.603}, "sites": [["Mg", "4i", 0, 0, 0.3078], ["Pd", "4g", 0, 0.2629, 0], ["Sn", "2b", 0, 0.5, 0.5]], "relaxed_in": "r²SCAN", "before_relaxation": {"source": "a guess, made by putting other elements into a known structure and scaling its cell", "space_group": "Immm", "cell": {"a": 4.328, "b": 5.469, "c": 7.926}, "sites": [["Mg", "4i", 0, 0, 0.3054], ["Pd", "4g", 0, 0.2722, 0], ["Sn", "2b", 0, 0.5, 0.5]]}}, "notes_on_the_results": {"notes": ["Another structure of this formula, one from Alexandria in space group P4/mbm, lies 26 meV per atom below the crystal. That structure has a formation energy of −0.555 eV per atom and 17.8 Å³ per atom, and is listed with 10 atoms in its primitive cell. On its own mesh of k-points, that structure's gap is zero in r²SCAN.", "No lower state came from starting with parallel spins."]}, "run_times": {"relaxation_and_ground_state": ["The learned potential PET-MAD, first guess at the structure, which DFT may not use (5 atoms): 14 s on 4 vCPUs (AMD EPYC).", "r²SCAN single point, 5 runs (5 atoms): from 5 s (384 k-points, light settings) to 11 s (1,152 k-points) on 4 vCPUs (AMD EPYC), summing to 42 s.", "r²SCAN relaxation (5 atoms, 576 k-points, 4 steps): 27 s on 4 vCPUs (Intel Xeon).", "r²SCAN relaxation (5 atoms, 1,152 k-points, 5 steps): 11 s on 16 vCPUs (AMD EPYC).", "r²SCAN single point with band energies (5 atoms, 576 k-points, bands at 356 k-points): 31 s on 4 vCPUs (Intel Xeon).", "r²SCAN single point with density of states (5 atoms, 256 k-points, 2,048-point k-mesh for the density of states): 11 s on 4 vCPUs (AMD EPYC).", "r²SCAN+SOC single point with density of states (5 atoms, 256 k-points, 2,048-point k-mesh for the density of states): 19 s on 16 vCPUs (AMD EPYC).", "Together these used 16 vCPU-minutes."]}}